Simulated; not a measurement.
{"formula": "ScCo4Ru", "space_group": "F-43m", "property": "optical response and colour of a metal", "method": {"name": "r²SCAN", "program": "dft", "known_error": "In our tests on 21 metals, its reflectance near 633 nm missed the measured one by 4 percentage points in the median, but by 19 to 28 in copper, TiN and AuAl₂, and in an earlier test by 38 in VN."}, "notes": ["The spectrum is that of independent particles, without local fields or spin–orbit coupling. The free electrons' damping isn't calculated, but taken as 0.1 eV. The transitions between bands are smeared by 0.1 eV, and their lifetimes, which would smooth peaks and dips, are left out.", "A reflectance is a flat surface's at normal incidence, and the colour is that of its mirror reflection in daylight. They and ε are means over polarisations. The film is free-standing and has that mean ε, and the sunlight is AM1.5G. The sphere is far smaller than the wavelength, and a value for a range is a mean over photon energy. The dip is the lowest clear local minimum from 390 to 750 nm, and its place is only rough.", "These are the figures of the magnetic order that is given, and can change much with that order. The plasma energy and colour can be far off if the moments are false.", "The lowest plasmon is taken as the first energy at which ε₁ rises through zero with an ε₂ under 2, or under 5 if that zero is sharp. The strongest peak of energy loss can lie far higher. Over 8 eV ε₁ often grazes zero, so the plasmon can be many eV wide, and another zero could have counted. Its energy hasn't been tested against measurement.", "The remaining notes are on the crystal's structure and ground state.", "r²SCAN puts the magnetic metals Cr, Fe and Co too low in energy beside many of their compounds, so one that has been made can seem unstable, most of all where that element is among its competing phases.", "r²SCAN can give a metal moments that are too large, or that the real one lacks, and can choose the wrong order."], "caution": "The crystal's structure or ground state is in some doubt; see the notes after the results.", "structure": {"cell": {"a": 6.745}, "sites": [["Sc", "4a", 0, 0, 0], ["Co", "16e", 0.6255, 0.6255, 0.6255], ["Ru", "4c", 0.25, 0.25, 0.25]], "relaxed_in": "r²SCAN", "starting_structure": "a calculated one from the Alexandria database"}, "values": {"unscreened_plasma_energy_of_free_electrons_eV": 3.5, "lowest_plasmon_eV": 9.56, "interband_onset_eV": null, "reflectance_percent": {"450 nm": 59, "550 nm": 59, "633 nm": 62, "650 nm": 62}, "permittivity_at_633_nm": {"ε1": -3.1, "ε2": 31}, "dip_in_reflectance": {"wavelength_nm": 480, "reflectance_percent": 55}, "interband_ε2": {"0.5 eV": 85, "0.75 eV": 69, "1 eV": 62, "1.25 eV": 35, "1.5 eV": 30, "2 eV": 30, "3 eV": 20, "5 eV": 8.4}, "plasmonic_quality_−ε1/ε2_at_633_nm": 0.1, "colour_CIELAB": {"L*": 82, "a*": 3, "b*": 1, "C*": 3}, "sunlight_absorbed_by_an_opaque_piece_percent": 37, "daylight_through_a_10_nm_film_percent": 17, "absorption_of_a_small_sphere_in_water_um2_per_um3": {"400 to 700 nm": 11, "700 to 1350 nm": 4.0}, "mean_interband_ε2_from_800_to_2500_nm": 54}, "ground_state": {"method": "r²SCAN", "program": "dft", "energy_above_hull_meV_per_atom": 42, "magnetic_order": "ferromagnetic"}, "notes_on_the_results": {"notes": ["The mean ε₁ first rises through zero at 0.50 eV, but with an ε₂ of 94 that is too damped to count as a plasmon. The lowest zero that is sharp, or has little loss, is the plasmon at 9.56 eV.", "The mean ε₂ of the transitions between bands is already over 1 at 0.3 eV, the lowest energy that is looked at, so no onset is given. A clear window, in which it stays under 1 just above the plasmon, is looked for only where the plasmon lies under 5 eV.", "Between 0.5 and 5 eV, a small sphere of it in water absorbs with its most prominent peak at 4.60 eV, where its cross-section for each volume is 61 μm² per μm³ and ε is −3.6 + 8.0i. The sphere's plasmon needs ε₁ near −3.5 and a small ε₂.", "The remaining notes are on the crystal's structure and ground state.", "The ground state leaves out spin–orbit coupling, which is strong on Ru, and can change or remove the moments, and with them the order and any gap."]}, "run_times": {"this_property": ["r²SCAN single point with independent-particle optics (6 atoms, 11×11×11 k-mesh, 108 bands, k·p interpolation between the k-points, spin-polarised): 1.8 min on 4 vCPUs (AMD EPYC)."]}}